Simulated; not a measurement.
{"step": "Pt(CH3)2(CO)2* → Pt(CH3)(CO)2* + CH3*", "covered_by": "Cl*, 9 in the cell, or 5.7 a nm²", "face": "PtSi(011)", "about": "Part of a network of reactions for the thermal atomic layer deposition of PtSi on itself. The slab was cut from the crystal at rev-vdW-DF2's lattice (a = 5.657, b = 3.626, c = 5.967 Å), and is 8.2 Å thick, with its lowest 50% of atoms held and Si outermost. In rev-vdW-DF2 it had the lowest surface energy of 37 endings of 9 low-index faces that aren't polar, each in its smallest cell, at chemical potentials midway between those of the film's equilibria with its two neighbouring solids. In rev-vdW-DF2's tests of this slab with Cl, CO and an adatom, a finer k-mesh than the energies' moved an energy of adsorption by up to 0.02 eV (1.4%), and more held layers by 0.11 eV (9.7%), where the percentages are of those energies' mean size.", "method": "Plane-wave PAW DFT in our DFT code. rev-vdW-DF2 made the structures and vibrations, from starts that learned potentials proposed, and r²SCAN+rVV10, optB88-vdW and RPBE are single points on those structures. optB88-vdW is close kin to rev-vdW-DF2, so their agreement shows little. RPBE has no dispersion, so it binds large fragments too weakly, to the slab and to each other. A star marks what is adsorbed. Energies are electronic, with no zero-point energy unless they say so. PET-MAD ran with D3 dispersion. The slab is Pt48Si48, with its lowest 48 atoms held, in a cell of 1.58 nm² by 27.5 Å, with a dipole correction. Its k-mesh is 2×2 shifted for structures and 2×2 shifted for energies, which are extrapolated from a Gaussian smearing of 0.2 eV. Each energy had a search for lower electronic states. rev-vdW-DF2's also tested for a magnet, and the other methods have spin only where it found one. In a bond or a structure the slab's atoms are marked (s) and the layer's (l), and z is from the slab's highest atom under the layer alone. Atoms count as bonded within 1.22 times the sum of their covalent radii plus 0.1 Å, and hollows of different stacking aren't told apart. Wavenumbers are with the slab held still, so by the reduced mass the stretch of a bond to one of its atoms is too low, by up to about half where that atom is much the lighter. The layer is held still too, so the stretch of a heavy atom's bond to one of its light atoms can be several times too low. The layer's copies are spectators, and whatever the equation names is added to them. Every structure has that same count, which stay whole on the slab but are arranged anew, and its energy is taken against the layer alone, as its own search arranged it, which needn't be the lowest way. What is added can squeeze the spectators into the rest of a small cell, which can cost more than on a wide face at this coverage. Only a metal atom that is added, bare or in a complex, may bond to spectators, and not if one of its ligands is their like. Any other bond to one counts as another species, and so as another step. Whether such a layer would form, or last at a process's temperature, isn't tested here. Each reactant and product is at its lowest found, in a cell of its own with the whole layer. But Pt(CH3)2(CO)2* was sought by landing the free molecule, so a lower form may lie behind a barrier. A path may pass through such a form, and the values still count from the given one.", "the_layer_alone_in_rev-vdW-DF2": {"copies_by_their_bonds": {"Cl to 1 Si": 8, "Cl to 1 Pt and 1 Si": 1}}, "search": "The learned potential PET-MAD began 18 scans and 40 guesses with the bonds half made, tried tops in 112 further arrangements of the spectators, and refined the lowest. DFT tried 3 of its lowest paths, and a lower one may exist. Moves between sites, of the spectators too, are taken to be faster than the step.", "known_errors": ["Against 15 barriers of small molecules on Ru, Rh, Ir and NiAl, derived from measurements (three are those of functionals that match molecular beams, one of them RPBE), the mean absolute error was 0.41 eV (46% of the mean size) in rev-vdW-DF2, 0.50 (55%) in r²SCAN+rVV10, 0.35 (39%) in optB88-vdW and 0.16 (18%) in RPBE. On average rev-vdW-DF2 put the 7 from the gas 0.56 eV (77%) too low, the 5 splittings on the surface 0.29 eV (31%) too low and the 3 recombinations 0.28 eV (22%) too high. In rev-vdW-DF2, 29 differences between them of over 0.2 eV (0.87 on average) were 58% off, and 86% had the right sign. So rev-vdW-DF2 missed our pass mark (0.2 eV and 25%, with differences under 50% off and 85% right in sign). RPBE met it. Trends between faces are barely tested. No measured case had a halogen, a precursor or a large ligand, or was on Mo or a silicide.", "In all 26 whole reactions that were checked against tabulated enthalpies (of metal halides, carbonyls and RuO₄), all four methods put the way from the gaseous precursor to the film too far uphill, by a mean 1.6 to 1.9 eV a molecule (47% to 57% of the mean size). Their spread doesn't show this error, and how it's shared among the steps is unknown.", "That check is of clean faces. Among spectators only two values were checked, water's binding among O on Ru and CO's barrier to burning among O on Rh (with 0.44 of a layer, against the measured 0.5), and the mean absolute error was 0.18 eV (20% of the mean size) in rev-vdW-DF2, 0.33 (37%) in r²SCAN+rVV10, 0.18 (21%) in optB88-vdW and 0.27 (30%) in RPBE. These are too few for a pass.", "A lower arrangement may exist. A fragment that is no step's reactant has seldom had such a start.", "Of 161 random states and tops on covered faces, a search twice as long from another seed found one lower by over 0.1 eV for 29 (18%), by 1.12 eV at most, and only a higher one for 25. It found one for 1 of the 2 that had none.", "In 14 random cases with no spin in the narrower cells, VASP's r²SCAN+rVV10 gave the saddles' heights over their two ends within 0.008 eV of this program's on average (1.0% of their mean size), and 0.04 eV at worst."], "outcome": "The top is a saddle that was converged on DFT's forces, with a negative curvature along its mode. DFT relaxations from its two sides gave the structures before and after it. Those could stop at 0.05 eV/Å, so either may be a shelf and no true minimum.", "top_above_the_reactants_eV": {"covered": {"rev-vdW-DF2": 1.81, "r²SCAN+rVV10": 1.86, "optB88-vdW": 1.86, "RPBE": 3.3, "range": "1.49 eV, 67% of their mean size (0.05 eV without RPBE)"}, "clean": {"rev-vdW-DF2": 0.29, "r²SCAN+rVV10": 0.26, "optB88-vdW": 0.35, "RPBE": 0.44}}, "top_above_the_free_molecule_eV": {"covered": {"rev-vdW-DF2": 1.42, "r²SCAN+rVV10": 1.4, "optB88-vdW": 1.31, "RPBE": 3.52, "range": "2.21 eV, 116% of their mean size (0.11 eV without RPBE)", "signs": "agree"}, "clean": {"rev-vdW-DF2": -1.05, "r²SCAN+rVV10": -1.38, "optB88-vdW": -1.09, "RPBE": 0.24}}, "rise_of_the_top_from_the_clean_face_eV": {"rev-vdW-DF2": 2.48, "r²SCAN+rVV10": 2.78, "optB88-vdW": 2.4, "RPBE": 3.28, "range": "0.88 eV, 32% of their mean size (0.38 eV without RPBE)", "signs": "agree"}, "rates": {"about": "By transition-state theory, at kT/h over the highest in free energy of the top and the two sides, with no tunnelling, diffusion or count of equivalent paths. Where two fragments meet, a constant is per site, and is to be multiplied by both coverages. The adsorbate's atoms vibrate harmonically on a rigid slab, with imaginary modes and those under 50 cm⁻¹ raised to that, which understates the entropy of what is loosely bound. They leave out the layer's own vibrations and the entropy of its arrangements. The products apart have no energy here, so no rise to them is counted.", "°C": [200, 300, 400], "forward": {"rev-vdW-DF2_zero_point_change_to_the_top_eV": -0.03, "rev-vdW-DF2_prefactor_over_the_top_at_300_°C_per_s": "1.9e+11", "log10_rate_constant_per_s": {"rev-vdW-DF2": [-7.7, -4.4, -2.0], "r²SCAN+rVV10": [-8.2, -4.8, -2.4], "optB88-vdW": [-8.3, -4.8, -2.4], "RPBE": [-23.6, -17.5, -13.2], "range": [15.9, 13.1, 11.2], "range_without_RPBE": [0.6, 0.4, 0.4]}}, "from_the_gas": {"about": "Of an ideal gas that is trapped at every collision, and then either leaves or takes this step, on 15 sites a nm². It assumes a free way to where the path begins, which may be a ready hole in the layer, so the real chance may be orders of magnitude lower.", "collisions_per_site_and_s_at_10_Pa": [4800.0, 4400.0, 4000.0], "log10_chance_per_collision_if_the_way_in_is_free": {"rev-vdW-DF2": [-21.3, -18.5, -16.5], "r²SCAN+rVV10": [-21.0, -18.2, -16.3], "optB88-vdW": [-20.1, -17.5, -15.6], "RPBE": [-43.6, -36.9, -32.1], "range": [23.5, 19.4, 16.5], "range_without_RPBE": [1.2, 1.0, 0.9]}}}, "in_rev-vdW-DF2": {"apart": {"Pt(CH3)2(CO)2*": "it lies clear of the slab"}, "along_the_path": {"before": {"eV_against_the_top_on_the_structures_mesh": -0.98, "parting_Pt1–C6_Å": 2.09, "bonded": "Pt to 1 Si"}, "top": {"eV_against_the_top_on_the_structures_mesh": 0.0, "parting_Pt1–C6_Å": 2.41, "bonded": "Pt to 1 Si; C to 1 Pt"}, "after": {"eV_against_the_top_on_the_structures_mesh": -0.66, "parting_Pt1–C6_Å": 3.2, "bonded": "Pt to 1 Si; C to 1 Pt"}}, "at_the_top": {"bonds_to_the_slab_Å": {"Pt1–Si(s)": [2.63], "C6–Pt(s)": [2.41]}, "own_bonds_Å": {"Pt1–C2": 2.11, "Pt1–C6": 2.41, "Pt1–C10": 1.99, "C10–O11": 1.14, "Pt1–C12": 1.89, "C12–O13": 1.15}, "bader_charge_e": 0.11, "bader_charges_e": {"Pt1": 0.34, "C2": -0.15, "C6": -0.29, "C10": 1.02, "O11": -1.09, "C12": 1.07, "O13": -1.07}, "work_function_eV": {"the_layer_alone": 5.52, "with_it": 5.06}, "wavenumbers_cm-1": "412i 33 44 52 60 73 96 135 141 163 179 234 267 291 316 359 385 414 441 478 532 689 807 868 875 910 1224 1268 1343 1402 1423 2026 2051 2928 2953 3049 3075 3117 3169", "to_the_nearest_spectators_Å": ["H4–Cl(l) 2.82", "H4–Cl(l) 2.87", "O11–Cl(l) 3.04"], "structure_Å": "Pt1 0.00 0.00 2.13; C2 1.38 1.48 2.73; H3 0.87 2.07 3.51; H4 1.64 2.13 1.89; H5 2.30 1.05 3.14; C6 -1.10 1.91 1.15; H7 -1.23 2.63 1.95; H8 -1.92 1.22 0.96; H9 -0.13 1.83 0.67; C10 -1.40 -1.38 1.86; O11 -2.11 -2.26 2.04; C12 0.70 -0.95 3.61; O13 1.25 -1.52 4.45; Si(s) 1.31 -0.24 -0.14; Pt(s) -1.20 3.05 -0.97; Cl(l) 0.74 4.80 1.69; Cl(l) 4.48 2.18 1.54; Cl(l) -4.63 -0.61 1.61"}}, "notes": ["Pt(CH3)2(CO)2* is bound differently on the clean face (Pt to 1 Si; C to 1 Si), so the two faces' values are of unlike states.", "In RPBE the reactant lies above the free molecule at this structure, so barriers and rates from that state mean little there."], "doubts": ["Some of these results are doubtful; see the notes after them."], "notes_on_the_results": {"doubts": ["Pt(CH3)2(CO)2*, with the layer, moves an atom of the slab by about 0.76 Å, so it doesn't simply lie on the face as that was cut.", "On PET-MAD 23 of 112 starts of Pt(CH3)2(CO)2* on the clean face broke up, so it may split as it lands. Its state is only the lowest that stayed whole."]}, "run_times": ["a search for a fragment's layers with the learned potential PET-MAD (120 atoms): 2,849 s on 16 vCPUs (AMD EPYC).", "anneals by molecular dynamics, and relaxations with a learned potential, and not DFT (105 atoms): 107 s on one shared H100.", "relaxations with a learned potential, and not DFT (105 atoms): 1 s on one shared H100.", "rev-vdW-DF2 relaxation of a slab in our DFT code, 3 runs (105 atoms): 108 to 430 s each on 16 vCPUs (AMD EPYC, Intel Xeon).", "rev-vdW-DF2 single point on a slab in our DFT code, with a search for lower electronic states, 4 runs (105 to 118 atoms): 89 to 1,241 s each on 16 vCPUs (AMD EPYC, Intel Xeon).", "a search for a fragment's poses with the learned potential PET-MAD (109 atoms): 2,418 s on 16 vCPUs (Intel Xeon).", "a search for a step's saddles with the learned potential PET-MAD, 2 runs (109 to 118 atoms): 1,715 to 2,359 s each on 16 vCPUs (AMD EPYC).", "a search for a fragment's poses among spectators with the learned potential PET-MAD (118 atoms): 2,182 s on 16 vCPUs (Intel Xeon).", "rev-vdW-DF2 search for a saddle and its ends in our DFT code, with the learned potential PET-MAD choosing the steps (118 atoms): 3,877 s on 16 vCPUs (Intel Xeon).", "r²SCAN+rVV10 single point on a slab in our DFT code, with a search for lower electronic states, 2 runs (105 to 118 atoms): 147 to 416 s each on 16 vCPUs (AMD EPYC, Intel Xeon).", "optB88-vdW single point on a slab in our DFT code, with a search for lower electronic states, 2 runs (105 to 118 atoms): 31 to 249 s each on 16 vCPUs (AMD EPYC, Intel Xeon).", "RPBE single point on a slab in our DFT code, with a search for lower electronic states, 2 runs (105 to 118 atoms): 33 to 172 s each on 16 vCPUs (AMD EPYC, Intel Xeon).", "rev-vdW-DF2 force constants of an adsorbate by finite differences in our DFT code, 3 runs (118 atoms): 603 to 1,625 s each on 16 vCPUs (AMD EPYC, Intel Xeon)."]}